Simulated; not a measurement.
{"formula": "SrBiO2(NO3)", "space_group": "Cm", "property": "large polarons", "method": {"name": "r²SCAN, by Fröhlich's model and Feynman's solution of it, from the band masses, the Born charges and the vibrations at Γ", "program": "dft", "known_error": "In our tests on six simple semiconductors and halides, the electrons' coupling lay within 20% of the value that follows from measurements in five (listed by Devreese, arXiv:cond-mat/0004497) and was half of it in CuCl (whose measured phonon we took from memory), and holes, edges of d or f bands and compounds of Pb, Bi or Po weren't tested."}, "notes": ["Spin–orbit coupling is left out. Where an edge is made of the levels of Bi, other than s levels, it can change that carrier's mass severalfold, and the other values change with the mass.", "Masses are in electron masses, at the polar phonons' energy from each band edge, and α is the Fröhlich coupling. The model leaves out short-range forces, which can trap a carrier whatever its α.", "Here k is in the reciprocal vectors of the cell that is given."], "caution": "The crystal's structure or ground state is in some doubt; see the notes after the results.", "structure": {"cell": {"a": 5.688, "b": 14.468, "c": 5.83, "beta": 90.49}, "sites": [["Sr", "4b", 0, 0.1569, 0], ["Bi", "4b", -0.0013, 0.3187, 0.4971], ["N", "2a", 0.479, 0, 0.0293], ["N", "2a", 0.9817, 0, 0.5257], ["O", "2a", 0.0501, 0, 0.7326], ["O", "2a", 0.2827, 0, 0.1253], ["O", "4b", 0.0749, 0.4246, 0.9819], ["O", "4b", 0.2475, 0.2484, 0.7278], ["O", "4b", 0.2476, 0.2493, 0.2672], ["O", "4b", 0.4475, 0.4249, 0.4265]], "relaxed_in": "r²SCAN", "starting_structure": "a calculated one from the Alexandria database"}, "values": {"electron_frohlich_coupling": 5.98, "electron_polaron_binding_meV": null, "electron_polaron_mass_m_e": null, "hole_frohlich_coupling": 5.2, "hole_polaron_binding_meV": 254, "hole_polaron_mass_m_e": 10.0, "mean_longitudinal_polar_phonon_meV": 45}, "ground_state": {"method": "r²SCAN", "program": "dft", "energy_above_hull_meV_per_atom": 0, "magnetic_order": "none"}, "notes_on_the_results": {"notes": ["ε∞ is 3.43 and ε₀ is 9.81, and 1/ε∞ − 1/ε₀, as a mean over directions, is 0.187. The longitudinal polar modes that screen most lie between 15 and 72 meV. One mean stands for them only roughly.", "Electrons, at Γ: the conductivity mass is 3.0, and α uses ⟨√m⟩² = 3.0. Summed over the polar modes, α is 5.98, and with a mean phonon of 46 meV the length √(ħ/2mω) is 5.3 Å. The polaron is bound by 305 meV, and its mass is 28. With the band's anisotropy, the coupling adds to the polaron's mass, to first order, as α = 7.19 would in a round band. By direction and band, the masses run from about 1.4 to 12 or more, so one mass stands for them only roughly. The polaron's binding and mass count as no value, since so strongly coupled a carrier may well trap itself and hop, which a large polaron's model doesn't describe. Another valley at the zone-boundary point k = (0, 1, 0.5), 0.09 eV further from the gap, is left out.", "Holes, at the zone-boundary point k = (0, 0, 0.5): the conductivity mass is 2.3, and α uses ⟨√m⟩² = 2.3. Summed over the polar modes, α is 5.20, and with a mean phonon of 45 meV the length √(ħ/2mω) is 6.1 Å. The polaron is bound by 254 meV, and its mass is 10.", "Each band within 0.12 eV of an edge is calculated out to 0.4 Å⁻¹ from it, and interpolated smoothly between the calculated directions. The conductivity mass is from the carriers' mean squared speed in those bands, by Boltzmann's weights. Their kT is set to two fifths of the phonons' energy, so that a parabolic band's current would be carried at that energy.", "For the coupling and the range of masses, a band is taken as a parabola in each direction, which understates α and the polaron's mass where it flattens further out. Where it doesn't reach the phonons' energy, the parabola is fitted where it comes nearest to that, and is rough. In the coupling, a split-off band counts by its Boltzmann factor at 300 K, or is left out if it's over 0.04 eV away and flat in some direction. A polaron's mass is the conductivity mass times the factor that Feynman's whole solution gives for the ellipsoid that best fits its band.", "The remaining notes are on the crystal's structure and ground state.", "Learned potentials relaxed some other structures of this formula and put them higher, and DFT didn't calculate them, so one may still be lower.", "Without spin–orbit coupling, a wide gap in r²SCAN of an oxide of Bi is typically within about 10% of the measured edge of absorption."]}, "run_times": {"this_property": ["r²SCAN DFPT Γ-point phonons, permittivity and Born charges with their ground state (16 atoms, 72 k-points, further k-points of its own for the field's response): 75 s on 16 vCPUs (Intel Xeon).", "r²SCAN single point with band energies, 2 runs (16 atoms, 36 k-points, bands at 105 k-points): 19 to 25 s each on 16 vCPUs (Intel Xeon).", "r²SCAN single point with band energies, 3 runs (16 atoms, 36 k-points): from 18 s (bands at 15 k-points) to 20 s (bands at 20 k-points) on 4 vCPUs (Intel Xeon), summing to 58 s.", "r²SCAN single point with band energies (16 atoms, 36 k-points, bands at 15 k-points): 15 s on 4 vCPUs (Intel Xeon).", "Together these used 37 vCPU-minutes."]}}